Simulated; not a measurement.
{"formula": "Pd4PtSn", "space_group": "Cmmm", "property": "electric field gradients and quadrupole couplings", "method": {"name": "r²SCAN", "program": "our DFT code", "known_error": "These runs use's own PAW data, which differ from the ground state's."}, "notes": ["The gradients are for atoms at rest. Vzz is the tensor's principal value of largest size. A coupling is the size of eQVzz/h, for the isotope's tabulated quadrupole moment Q (Stone, IAEA, INDC(NDS)-0833, 2021). A site's number counts its element's sites in the structure's order.", "Spin–orbit coupling is left out, which can move the gradients at and beside Pt and Sn. In our tests it moved some heavy elements' by next to nothing, and Bi's in Bi₂Se₃ by over half.", "We haven't compared a gradient at Pt with measurement, so the known error doesn't cover it."], "caution": "Some of these results are doubtful; see the notes after them.", "structure": {"cell": {"a": 4.062, "b": 11.422, "c": 4.062}, "sites": [["Pd", "4i", 0, 0.3328, 0], ["Pd", "4j", 0, 0.1661, 0.5], ["Pt", "2a", 0, 0, 0], ["Sn", "2c", 0.5, 0, 0.5]], "relaxed_in": "r²SCAN", "starting_structure": "a calculated one from the Alexandria database"}, "values": {"sites": {"Pd1": {"Vzz_1e21_V_per_m2": -3.87, "asymmetry": 0.72, "isotope": "105Pd", "quadrupole_coupling_size_MHz": 61.8, "highest_NQR_line_MHz": 17.1}, "Pd2": {"Vzz_1e21_V_per_m2": -4.44, "asymmetry": 0.4, "isotope": "105Pd", "quadrupole_coupling_size_MHz": 70.8, "highest_NQR_line_MHz": 20.6}, "Pt": {"Vzz_1e21_V_per_m2": -13.4, "asymmetry": 0.26, "Vzz_axis": "along b"}, "Sn": {"Vzz_1e21_V_per_m2": -3.54, "asymmetry": 0.18}}}, "ground_state": {"method": "r²SCAN", "program": "our DFT code", "energy_above_hull_meV_per_atom": 33, "magnetic_order": "none"}, "notes_on_the_results": {"notes": ["By Löwdin's projections in our DFT code, Pt's d orbitals hold 9.10 electrons, and dxy + dx²−y² − (dxz + dyz)/2 − dz² is −0.05, with z along the axis of Vzz. These counts move charge from anions to cations, so they compare only between sites with like neighbours, and to about 0.03 electron. A positive imbalance makes Vzz more positive, but uneven p orbitals, which aren't counted, often outweigh it.", "The gradient at Pd1, Pd2 and Pt is what is left of large parts that cancel. In our repeats of gradients over 0.3 × 10²¹ V/m² that passed our other checks, our DFT code's and VASP's sizes differed by over a quarter at 3 of 36 sites of Pd.", "At Pd1, Pd2 and Sn, a coarser mesh of k-points may change the gradient by up to a quarter, or by 0.04 × 10²¹ V/m² where it is small."]}, "run_times": {"this_property": ["Our DFT code, r²SCAN single point with electric field gradients (6 atoms, 4,200 k-points): 3.1 min on 4 vCPUs (Intel Xeon).", "Our DFT code, r²SCAN single point with electric field gradients on a coarser k-mesh as a check (6 atoms, 1,944 k-points): 36 s on 4 vCPUs (Intel Xeon).", "Our DFT code, r²SCAN single point (6 atoms, 900 k-points): 24 s on 4 vCPUs (AMD EPYC).", "Together these used 16 vCPU-minutes."]}}